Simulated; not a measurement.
{"formula": "Sr2Rh", "space_group": "Fm-3m", "property": "Bader charges", "method": {"name": "r²SCAN, with Bader's analysis of the density", "program": "our DFT code", "known_error": "In our tests on over 100 crystals, our DFT code's and VASP's mean charges of an element differed by 0.01 e in the median, and by about 0.3 e at most, in perchlorates, where our DFT code's match a calculation with all the electrons."}, "notes": ["A Bader charge is not an oxidation state: in a salt it's usually smaller, and in an alloy it also counts how the atoms share the space.", "Our own script averages the atoms' charges, and gives any maximum of the density on a bond between two like atoms of a non-metal or metalloid to those atoms.", "Electrons between the atoms, as in an electride, count as an atom's unless the density has a maximum there.", "The remaining notes are on the crystal's structure and ground state.", "A real form can lie above another if it is made at high pressure or temperature. DFT can also misrank two forms, as r²SCAN puts rutile above anatase, and hcp Co above bcc."], "values": {"mean_charges_e": {"Sr": 1.15, "Rh": -2.3}, "mean_basin_volumes_Å3": {"Sr": 23.7, "Rh": 49.3}}, "structure": {"cell": {"a": 7.287}, "sites": [["Sr", "8c", 0.25, 0.25, 0.25], ["Rh", "4a", 0, 0, 0]], "relaxed_in": "r²SCAN", "starting_structure": "a calculated one from the Materials Project"}, "ground_state": {"method": "r²SCAN", "program": "our DFT code", "energy_above_hull_meV_per_atom": 94, "magnetic_order": "none"}, "notes_on_the_results": {"notes": ["The remaining notes are on the crystal's structure and ground state.", "Another structure of this formula, one from Alexandria in space group Pnma, lies 29 meV per atom below the crystal."]}, "run_times": {"this_property": ["Our DFT code, r²SCAN single point with Bader charges (3 atoms, 14×14×14 k-mesh): 8 s on 4 vCPUs (AMD EPYC)."]}}